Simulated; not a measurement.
{"formula": "Sr2ZnGe2OS6", "space_group": "P-42_1m", "property": "vacancy", "of": {"defect": "Zn vacancy", "charge": 0}, "method": {"name": "r²SCAN supercell, relaxed in a fixed cell", "program": "dft", "known_error": "In 25 pure metals the vacancy's energy was 0.3 eV from the measured one on average and up to 1.1 eV off, and five vacancies other than O's in compounds with a gap were 0.2 to 1.1 eV too low; no alloy or metallic compound was checked, and of magnetic compounds only two oxides, whose O vacancies were 0.3 and 0.9 eV too high."}, "notes": ["It is in a supercell of 72 atoms that repeats every 11.3 Å.", "In the compound the chemical potential of Zn is at most its element's, and wherever it is lower, the vacancy costs less by as much.", "Only the neutral defect was calculated, though in a crystal with a gap a charged one may cost less.", "The remaining notes are on the crystal's structure and ground state.", "The gap in r²SCAN is typically 20 to 30% too narrow, by our tests."], "caution": "Some of these results are doubtful; see the notes after them.", "structure": {"cell": {"a": 9.443, "c": 6.205}, "sites": [["Sr", "4e", 0.1584, 0.6584, 0.4998], ["Zn", "2a", 0, 0, 0], ["Ge", "4e", 0.3735, 0.8735, 0.0768], ["O", "2c", 0, 0.5, 0.8047], ["S", "4e", 0.3658, 0.8658, 0.7306], ["S", "8f", 0.0625, 0.1759, 0.7568]], "relaxed_in": "r²SCAN", "starting_structure": "a measured one from the Crystallography Open Database"}, "values": {"formation_energy_with_its_atom_put_in_its_element_eV": 3.99, "element_as": "hcp Zn (space group P6_3/mmc)", "change_of_net_moment_muB": 0.0}, "ground_state": {"method": "r²SCAN", "program": "dft", "energy_above_hull_meV_per_atom": 0, "magnetic_order": "none"}, "notes_on_the_results": {"notes": ["With no atom moved, it would take 5.27 eV in a run without spin, and perhaps far less with spin.", "Relaxing moves the nearest atoms: 4 S by 0.02 to 0.52 Å inwards. That counts only the distance from the site, and the whole move is up to 0.98 Å. The distances that shorten by 0.4 Å or more, to under 3.6 Å, are 1 S–S from 3.92 to 2.08 Å and 2 Ge–S from 4.57 to 3.52 Å.", "The crystal's gap in r²SCAN is 2.87 eV, and the vacancy leaves 2.0 electrons in it, about 0.4 eV above the valence band, and 2.0 empty states in it, about 2.6 eV above the valence band. Further filled levels lie up to about 0.2 eV above the valence band.", "A learned potential (PET-OMat) gave DFT its first guess. It also pushed the atoms around this vacancy to look for other minima, and the lowest that it reached in that way led DFT to the form that counts. Such a search can miss a still lower one. Two further starting structures for DFT had a new bond between two of the vacancy's anions. Those gave no clearly lower form. Also relaxed: the same site from its first guess, 0.93 eV higher (its largest move is S's 0.16 Å and its highest filled level lies about 0.3 eV above the valence band)."]}, "run_times": {"this_property": ["The learned potential PET-OMat, relaxations of a supercell with a vacancy (71 atoms, 1 defect position): 62 s on 16 vCPUs (AMD EPYC).", "r²SCAN relaxation in a fixed cell, 7 runs (4 k-points): from 24 s (71 atoms, 6 steps) to 70 s (71 atoms, 17 steps) on 16 vCPUs (AMD EPYC), summing to 4.9 min.", "r²SCAN single point, 14 runs (71 atoms): from 18 s (4 k-points) to 41 s (12 k-points) on 16 vCPUs (AMD EPYC), summing to 7.8 min.", "r²SCAN single point, 2 runs (24 atoms): 22 s (12 k-points) and 34 s (36 k-points) on 4 vCPUs (AMD EPYC).", "Together these used 3.7 vCPU-hours.", "Its runs, timed or not, include those on the perfect crystal, but not any shared ones behind its element's energy."]}}